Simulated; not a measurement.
{"formula": "CdZnTe2", "space_group": "Cm", "property": "point defect", "of": {"defect": "interstitial H"}, "method": {"name": "r²SCAN+rVV10 supercell at one k-point, searched from several starting structures in PBEsol, corrected for its size, and set against HSE06's band edges", "program": "VASP 6.6.1, with our DFT code for the band edges and the permittivity, and pydefect 0.10.1 for the correction", "known_error": "Hydrogen's levels were 0.07 eV from measured ones on average in eight semiconductors; formation energies were 0.5 eV off for Schottky and Frenkel pairs, nearly all in halides, and a like calculation of neutral oxygen vacancies was 0.8 eV off."}, "notes": ["Charges from +1 to −1 were calculated, in a supercell of 48 atoms whose images lie 11.8 Å apart. There, at one mean-value k-point, away from Γ, VASP relaxed eleven defect structures with PBEsol, and then, with r²SCAN+rVV10, the best at each charge that the defect held. A relaxation stops, often at its first step in the second functional, once it is predicted to gain under 4 meV more in the first or 8 meV in the second, and that gain is counted. One that runs out of steps may have up to 50 meV left. The size correction (after Kumagai and Oba) uses a static permittivity of 10.5 to 10.6 by axis.", "H₂ is taken as no richer than at 1000 K and 1 bar, and all else is at 0 K.", "Only its likeliest places were calculated, so a lower one may have been missed. Only the nearest neighbours are listed, so longer bonds may be left out.", "The remaining notes are on the crystal's structure and ground state.", "The gap in r²SCAN+rVV10 is typically 20 to 30% too narrow, by our tests.", "With spin–orbit coupling a gap in r²SCAN+rVV10 is usually too narrow, so it needn't be nearer the real one than the gap without."], "caution": "Some of these results are doubtful; see the notes after them.", "structure": {"cell": {"a": 14.74, "b": 4.433, "c": 7.747, "beta": 99.74}, "sites": [["Cd", "2a", 0, 0, 0], ["Cd", "2a", 0.2449, 0, 0.7371], ["Zn", "2a", 0.4938, 0, 0.4858], ["Zn", "2a", 0.7488, 0, 0.2468], ["Te", "2a", 0.1938, 0, 0.0712], ["Te", "2a", 0.4383, 0, 0.7911], ["Te", "2a", 0.6753, 0, 0.5347], ["Te", "2a", 0.9306, 0, 0.3174]], "relaxed_in": "r²SCAN+rVV10", "starting_structure": "a calculated one from the Alexandria database"}, "values": {"host_band_gap_eV": 1.83, "stable_charges": [1, -1], "transition_levels": [{"charges": "+1/-1", "above_valence_band_eV": 0.91, "below_conduction_band_eV": 0.93}], "formation_energy_with_fermi_level_at_valence_band_top_eV": {"+1": 1.22, "-1": 3.03}, "formation_energy_with_fermi_level_in_mid_gap_eV": 2.11, "growth_for_these_energies": {"favours_the_defect": "most", "chemical_potentials_from_elements_at_0_K_eV": {"H": -0.71}, "in_equilibrium_with": ["H₂ gas at 1000 K and 1 bar"]}}, "ground_state": {"method": "r²SCAN+rVV10", "program": "our DFT code", "energy_above_hull_meV_per_atom": 8, "magnetic_order": "none"}, "notes_on_the_results": {"notes": ["Aligned by the mean electrostatic potential, HSE06's valence-band top lies 0.24 eV below r²SCAN+rVV10's, and its conduction-band bottom 0.20 eV above r²SCAN+rVV10's, whose gap is 1.39 eV with the supercell's settings. These values leave out spin–orbit coupling, which narrows the ground state's gap by 0.25 eV. Unless it is said below, a deep level stays put while those edges move, so its depth changes by that edge's shift.", "The level (+1/−1) takes more than one electron at once (negative U), and there the charge 0 lies 0.34 eV higher with its hole self-trapped (and its self-interaction taken out).", "At a charge of +1, it has 1 Te at 1.70 Å and 1 Zn at 2.03 Å. At a charge of −1, it has 1 Zn at 1.63 Å, and one Zn atom has moved 1.2 Å towards it.", "The following capture's numbers are only for information, and aren't settled, since one of its two states is never stable. At a charge of 0 the defect can capture an electron from the conduction-band bottom, which frees 1.27 eV. The atoms then rearrange, by 13.1 amu^½ Å in mass-weighted distance, and give 1.46 eV to phonons, which is more than that, so it gives off no light. Of that relaxation, 0.11 eV is the correction for the cell's size, mostly for the ions' polarisation beyond it. The motion and its forces are only those within the cell. An atom moves by 1.5 Å or more, so that distance is too long if a like site lies nearer. By the forces that set off that motion, the phonons' mean energy is 52 meV, and so the Huang–Rhys factor is 28. The two states' parabolas cross 0.01 eV up, which is the classical barrier to capture without light. Any error in HSE06's gap passes into these energies. This capture is at the level (0/−1), 0.57 eV above the valence-band top and 1.27 eV below the conduction-band bottom. That isn't among the levels above, since the state at a charge of 0 misses being stable by 0.34 eV where it comes nearest. In that state the hole traps itself. 36% of its orbital is on one Te, with 20% on one Zn and 10% on one H nearby. The Te's 3 bonds to Zn, of 2.62 to 2.68 Å, change by between −0.01 and +0.93 Å, and its bond to Cd, of 2.82 Å, shortens by 0.02 Å. The Te moves 0.66 Å relative to those neighbours. Farther out, one H at 3.27 Å moves most, by 2.24 Å.", "With the Fermi level at the valence-band top, the formation energy is 2.46 eV at a charge of 0. By these runs that charge is never stable.", "Another form of this crystal is 4 meV per atom lower, so this one may be unstable to a distortion that this supercell can't hold."]}, "run_times": {"this_property": ["Our DFT code, r²SCAN single point, 2 runs (8 atoms): 8 s (36 k-points) and 20 s (160 k-points) on 4 vCPUs (AMD EPYC).", "Our DFT code, r²SCAN single point with band energies, 3 runs (8 atoms): from 9 s (36 k-points, bands at 11 k-points) to 29 s (36 k-points, bands at 100 k-points) on 4 vCPUs (AMD EPYC), summing to 56 s.", "Our DFT code, HSE06 single point (8 atoms, 72 k-points): 2.2 min on 16 vCPUs (AMD EPYC).", "Our DFT code, r²SCAN DFPT Γ-point phonons, permittivity and Born charges with their ground state (8 atoms, 96 k-points, 432-point k-mesh for the density and further k-points of its own for the field's response): 3.7 min on 16 vCPUs (AMD EPYC).", "pydefect, finite-size charge corrections, 14 runs: 2 to 3 s each on 4 vCPUs (AMD EPYC), summing to 32 s.", "Its runs, timed or not, include those on the perfect crystal, and any on an element, but not those behind its hull of competing phases."]}}